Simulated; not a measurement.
{"step": "H in a bond of the channel → H on the interface's O, in a cell of charge +1", "site": "one of the stack's own O atoms", "place": "2.2 Å into the amorphous SiO₂ from interface 4, the lower (001) face of Si under SiO₂", "stack": "HfO₂/SiO₂ on Si(001)", "series": ["a proton that crosses the interface in a stack of HfO₂/SiO₂ on Si(001)"], "model": "The clean cell has 289 atoms and is 10.9 × 10.9 Å in the plane. It repeats 16 Å of Si, 6 Å of amorphous SiO₂, 10 Å of amorphous HfO₂ and 6 Å of amorphous SiO₂, with no vacuum. The cell is a periodic stack of 16 Å of Si(001), at its own r²SCAN lattice in the plane, and 10 Å of amorphous HfO₂, of about 9.5 g/cm³, with 6 Å of amorphous SiO₂ between them on each side. The channel's two faces have 24 Si–O and 4 Si–H bonds, and 2 Si–Si between their own atoms. The film has just enough oxygen to close every shell. The learned potentials NEP89 and PET-MAD melted the film and cooled it over about 160 ps, with restraints that kept the faces' chosen bonds, the layers and a small dipole, and kept it from crystallising. It was chosen from several such quenches for a clean gap and a weak field in the channel, in r²SCAN. r²SCAN made and undid 24 defects in it, to let it settle, and relaxed its atoms and its period. A real interface has many local structures, and this is only one model.", "method": "Plane-wave PAW DFT in our DFT code, with waves that fade out about a cutoff of 510 eV and end at 561, the one k-point (¼, ¼, ¼) and 0.01 eV of Gaussian smearing. A model of springs sketched routes for this step, with its possible partners and the sides from which they meet. PET-MAD and another learned potential followed those, and proposed 2 routes. The meta-GGA r²SCAN took a single point at each one's top, and relaxed the ends of each, with all atoms free in a fixed lattice. It ran a climbing-image nudged elastic band of five inner images on 2 of them, and the one with about the lowest top is given, with a preference for the named bonds and for low ends. The screened hybrid HSE06 then relaxed that route's ends and band again. The values in the double range-separated hybrid HISS are single points on HSE06's structures. A charge's periodic images are removed by this study's own solution of Komsa and Pasquarello's model for layered dielectrics. A band edge is the bulk's in the same functional, lined up by the potential in its layer. Every functional's start, top and end were solved with a search for lower electronic states. This is one step at one site of one model, and another mechanism can be lower. The energies have no vibrations, tunnelling or temperature.", "known_errors": "Against 10 measured activation energies of H₂'s reaction with dangling bonds and of the H's loss, with zero-point terms, HSE06 was 0.35 eV off on average (16% of their size). That missed our marks, but beat predicting no change between like cases. The others' mean misses were: HISS 0.36 eV (17%), r²SCAN 0.39 eV (18%). At the Si and Ge of a channel, its barriers counted from H₂ in the gas were on average 0.33 eV too low (21%), and its energies to free an H atom 0.48 eV too high (18%). Some of the measured barriers count from H₂ dissolved in the oxide, which could move that first error by 0.1 eV (6%) either way. Those are all in Si, SiGe, SiC or SiO₂, and no other material's, passivant's or step's energy was checked. In 162 cases drawn at random, a wider search from another seed found a top over 0.1 eV lower in r²SCAN for 11, by up to 1.05 eV (65% of its barrier). In 124 cases, VASP's r²SCAN barrier on the same structures differed by 0.01 eV on average (0.9%).", "conventions": "The reaction energy is the end's less the start's. Each is this route's own local minimum, with the reactants or the products side by side, and their lowest form can lie well under it. Atoms keep their numbers in the clean stack, but for added ones and the site's own H, which follow those, and z runs across the layers. Each near atom is given in one periodic image, so a bond may cross the cell's edge. An IAO charge is an atom's charge in our DFT code's intrinsic atomic orbitals. This thin cell's gap is wider than the bulk's, so it can hold a carrier on atoms that it would leave in a thick layer.", "bonds_in_HSE06": {"broken": ["Si3–H290", "Si11–H290"], "formed": ["Si3–Si11", "O180–H290"]}, "barrier_eV": {"HSE06": 1.14, "HISS": 1.35, "r²SCAN": 1.12}, "reverse_barrier_eV": {"HSE06": 1.26, "HISS": 1.44, "r²SCAN": 1.11}, "reaction_energy_eV": {"HSE06": -0.12, "HISS": -0.08, "r²SCAN": 0.01}, "agreement_of_the_functionals": {"spread_of_the_barrier": "0.23 eV, or 20% of HSE06's barrier", "all_give_the_reaction_energy_one_sign": false}, "paths": {"HSE06": {"distance_along_it_angstrom": [0.0, 0.81, 1.64, 2.4, 3.16, 4.03, 4.81], "uncorrected_energy_eV": [0.0, 0.22, 1.11, 0.23, 0.09, -0.03, -0.15], "lengths_angstrom": {"Si3–Si11": [3.05, 2.84, 2.53, 2.42, 2.39, 2.38, 2.37], "Si3–H290": [1.65, 1.69, 2.06, 2.52, 2.86, 3.49, 4.08], "Si8–H290": [3.09, 2.8, 2.57, 2.66, 2.93, 3.52, 3.99], "Si11–H290": [1.6, 1.61, 1.89, 2.57, 3.04, 3.83, 4.53], "O180–H290": [2.97, 2.35, 1.44, 0.98, 0.97, 0.97, 0.99]}}, "r²SCAN": {"distance_along_it_angstrom": [0.0, 0.81, 1.69, 2.42, 3.21, 4.05, 4.81], "uncorrected_energy_eV": [0.0, 0.21, 1.09, 0.36, 0.21, 0.1, -0.02], "lengths_angstrom": {"Si3–Si11": [3.07, 2.85, 2.5, 2.42, 2.39, 2.38, 2.37], "Si3–H290": [1.65, 1.7, 2.13, 2.54, 2.91, 3.52, 4.1], "Si8–H290": [3.1, 2.8, 2.52, 2.65, 2.96, 3.53, 4.01], "Si11–H290": [1.6, 1.61, 1.88, 2.57, 3.08, 3.86, 4.55], "O180–H290": [2.98, 2.37, 1.43, 0.99, 0.97, 0.97, 1.0]}}}, "hydrogen's_vibrations_in_r²SCAN": {"moving_atoms_with_all_others_held": ["H290"], "harmonic_modes_per_cm": {"start": [578, 930, 1820], "top": ["1139i", 847, 982], "end": [678, 1304, 2989]}, "zero_point_energy_to_add_eV": {"barrier": {"H": -0.093, "D": -0.066}, "reverse_barrier": {"H": -0.195, "D": -0.138}, "reaction_energy": {"H": 0.102, "D": 0.072}}}, "rates": {"about": "Estimates as (kT/h) exp(−barrier/kT), with any zero-point term above, and with no entropy or tunnelling. They are for atoms that already lie as at that end, so the supply of a reactant isn't in them. A barrier under 0.15 eV has none, nor has a path with no top between its ends, or an end that is held or that lies over a dip. The isotope ratio is from the harmonic partition functions of the modes above. An error of 0.1 eV is a factor of 18 at 125 °C, and of 6 at 400 °C.", "forward at 125 °C": {"log10_per_second": {"HSE06": -0.3, "HISS": -3.0, "r²SCAN": -0.1}, "spread_in_decades": 2.9, "rate_over_that_with_D_for_every_moving_H": 2.4}, "forward at 400 °C": {"log10_per_second": {"HSE06": 5.3, "HISS": 3.7, "r²SCAN": 5.5}, "spread_in_decades": 1.8, "rate_over_that_with_D_for_every_moving_H": 1.8}, "reverse at 125 °C": {"log10_per_second": {"HSE06": -0.6, "HISS": -2.8, "r²SCAN": 1.3}, "spread_in_decades": 4.1, "rate_over_that_with_D_for_every_moving_H": 5.3}, "reverse at 400 °C": {"log10_per_second": {"HSE06": 5.2, "HISS": 3.8, "r²SCAN": 6.3}, "spread_in_decades": 2.5, "rate_over_that_with_D_for_every_moving_H": 2.7}}, "electrons_in_HSE06": {"gap of Si, eV": 1.13, "start": {"iao_charges": {"H290": -0.15, "Si8": 1.1, "Si11": 0.12, "O180": -0.94}}, "top": {"iao_charges": {"H290": 0.2, "Si8": 1.08, "Si11": -0.15, "O180": -0.84}}, "end": {"iao_charges": {"H290": 0.41, "Si8": 1.05, "Si11": -0.18, "O180": -0.77}}}, "ends_in_HSE06": {"start": [{"atom": "H290", "bonds_angstrom": {"Si11": 1.601, "Si3": 1.653}, "bond_angles_degrees": [139.7]}, {"atom": "Si8", "bonds_angstrom": {"O108": 1.617, "O118": 1.631, "Si11": 2.378, "Si14": 2.382}, "bond_angles_degrees": [98.3, 99.1, 104.0, 104.3, 121.7, 125.2]}, {"atom": "Si11", "bonds_angstrom": {"H290": 1.601, "Si19": 2.365, "Si24": 2.369, "Si8": 2.378}, "bond_angles_degrees": [99.9, 100.2, 107.0, 111.9, 112.7, 122.4]}, {"atom": "O180", "bonds_angstrom": {"Si154": 1.626, "Si203": 1.627}, "bond_angles_degrees": [138.9]}], "end": [{"atom": "H290", "bonds_angstrom": {"O180": 0.995}}, {"atom": "Si8", "bonds_angstrom": {"O108": 1.626, "O118": 1.674, "Si11": 2.368, "Si14": 2.398}, "bond_angles_degrees": [100.1, 102.0, 104.4, 106.6, 117.5, 122.9]}, {"atom": "Si11", "bonds_angstrom": {"Si8": 2.368, "Si3": 2.37, "Si19": 2.376, "Si24": 2.392}, "bond_angles_degrees": [99.7, 101.1, 106.5, 116.1, 116.6, 117.1]}, {"atom": "O180", "bonds_angstrom": {"H290": 0.995, "Si154": 1.737, "Si203": 1.766}, "bond_angles_degrees": [109.0, 111.7, 135.8]}]}, "near_atoms_in_HSE06_angstrom": {"start": {"H290": [0.47, -0.41, 1.14], "O180": [-0.33, -0.32, -1.72], "Si11": [-0.25, 0.62, 2.13], "Si3": [1.99, -0.8, 0.62], "O113": [1.7, -1.49, -0.78], "Si203": [1.14, -0.84, -2.19], "Si8": [-1.8, 1.64, 0.63], "Si154": [-1.43, 0.79, -2.17], "O118": [-1.43, 1.89, -0.93], "O110": [2.65, 0.63, 0.39], "O108": [-2.9, 0.45, 0.6], "O155": [2.1, 0.33, -2.77], "O177": [-2.92, 0.11, -2.27], "Si24": [-1.49, -0.91, 3.46], "O157": [1.06, -2.09, -3.19], "O171": [-1.0, 1.33, -3.61], "Si19": [1.28, 1.87, 3.42], "H116": [-1.52, -3.66, -0.33], "Si12": [2.8, -2.28, 2.15], "Si7": [-4.0, -0.71, 0.86], "O213": [-2.61, -2.43, -2.24], "Si257": [-3.75, -1.27, -2.09], "Si14": [-2.74, 3.25, 2.11], "O276": [-0.73, -4.44, -2.45], "O186": [-1.0, -1.49, -4.97], "Si131": [-2.25, -3.89, -2.82]}, "top, those over 0.1 Å from the start": {"H290": [0.0, 0.0, 0.0], "O180": [-0.25, -0.14, -1.41], "Si11": [-0.13, 0.47, 1.83], "Si3": [1.82, -0.67, 0.69], "Si203": [1.17, -0.78, -2.1], "Si154": [-1.44, 0.84, -2.09], "O118": [-1.53, 2.0, -0.93], "Si24": [-1.41, -0.91, 3.33], "O157": [0.93, -1.97, -3.13], "O171": [-0.91, 1.23, -3.53], "Si19": [1.26, 1.83, 3.3]}, "end, those over 0.1 Å from the start": {"H290": [-1.15, -1.34, -2.04], "O180": [-0.59, -0.52, -1.98], "Si11": [-0.04, 0.45, 1.98], "Si3": [1.7, -0.63, 0.79], "O113": [1.37, -1.37, -0.64], "Si8": [-1.69, 1.54, 0.68], "Si154": [-1.59, 0.88, -2.23], "O118": [-1.35, 1.81, -0.94], "O110": [2.74, 0.54, 0.32], "O108": [-2.83, 0.39, 0.54], "O155": [1.94, 0.35, -2.74], "O177": [-3.05, 0.17, -2.31], "Si24": [-1.39, -0.91, 3.4], "O213": [-2.53, -2.32, -2.24]}}, "other_routes_in_r²SCAN": ["It came to the given one's energies again."], "run_times": ["r²SCAN relaxation in our DFT code (289 atoms): 156 s on 16 vCPUs (AMD EPYC).", "r²SCAN single point with a search for lower states in our DFT code (289 atoms): 184 s on 32 vCPUs (AMD EPYC).", "sketches of the reaction's routes from a model of springs: 6 s on 2 vCPUs (AMD EPYC).", "searches for saddles and their ends with a learned potential, and not DFT (290 atoms): 37 s on one shared H100.", "r²SCAN single point in our DFT code, 2 runs (290 atoms): 69 to 82 s each on 16 vCPUs (AMD EPYC).", "r²SCAN relaxation of a reaction's end in our DFT code, 4 runs (290 atoms): 261 to 307 s each on 16 vCPUs (AMD EPYC, Intel Xeon, Intel Xeon 6975P-C).", "search of the reaction's routes with the learned potential PET-MAD (290 atoms): 659 s on 16 vCPUs (Intel Xeon).", "r²SCAN elastic band in our DFT code, 2 runs (290 atoms): 900 to 3,144 s each on 32 vCPUs (Intel Xeon).", "r²SCAN single point with a search for lower states in our DFT code, 3 runs (290 atoms): 19 to 25 s each on one H100.", "HSE06 relaxation in our DFT code (289 atoms): 481 s on 32 vCPUs (AMD EPYC).", "HSE06 single point with a search for lower states in our DFT code, 4 runs (289 to 290 atoms): 72 to 78 s each on one H100.", "HSE06 relaxation of a reaction's end in our DFT code, 2 runs (290 atoms): 22 to 26 s each on one H100.", "HSE06 elastic band in our DFT code (290 atoms): 148 s on one H100.", "HISS single point with a search for lower states in our DFT code, 3 runs (290 atoms): 96 to 128 s each on one H100.", "HISS single point with a search for lower states in our DFT code (289 atoms): 100 s on one H200.", "r²SCAN displacements of hydrogen in our DFT code, 3 runs (290 atoms): 254 to 690 s each on 16 vCPUs (AMD EPYC, Intel Xeon)."]}